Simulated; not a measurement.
{"formula": "KNiCl3", "space_group": "P6_3cm", "property": "a calculation that gave no result", "of": {"calculation": "magnetocrystalline anisotropy", "settings": {"functional": "r2SCAN", "self-consistent": false}}, "method": {"name": "magnetocrystalline anisotropy, for the crystal as relaxed in r²SCAN+U (U = 2.4 eV on Ni)", "program": "dft"}, "notes": ["The remaining notes are on the crystal's structure and ground state.", "In our tests on five chlorides and bromides, the gap in r²SCAN with a U was up to 1.5 eV too narrow.", "r²SCAN+U can choose the wrong magnetic order, or give one to a crystal that really has none."], "caution": "The crystal's structure or ground state is in some doubt; see the notes after the results.", "structure": {"cell": {"a": 11.813, "c": 5.988}, "sites": [["K", "6c", 0.3355, 0, 0], ["Ni", "2a", 0, 0, 0.1587], ["Ni", "4b", "1/3", "2/3", 0.3157], ["Cl", "6c", 0.1604, 0, 0.4058], ["Cl", "12d", 0.1737, 0.5056, 0.5677]], "relaxed_in": "r²SCAN+U (U = 2.4 eV on Ni)", "starting_structure": "a measured one from the Crystallography Open Database"}, "ground_state": {"method": "r²SCAN+U", "program": "dft", "energy_above_hull_meV_per_atom": 0, "magnetic_order": "antiferromagnetic"}, "notes_on_the_results": {"notes": ["The anisotropy is not settled, since the spins' response to spin–orbit coupling comes out unstable. An unstable response may be the method's fault, or the calculated collinear order may be no minimum.", "The remaining notes are on the crystal's structure and ground state.", "In rougher runs, whose k-points may differ, another magnetic order lies only 2.3 meV per Ni above the one that is given, and has a gap in r²SCAN+U that is about 0.3 eV narrower."]}, "run_times": {"this_calculation": ["r²SCAN single point with force-theorem magnetic anisotropy, stopped by an error, 3 runs (30 atoms, 16 k-points, spin-polarised): 2.5 to 4.0 min each on 16 vCPUs (AMD EPYC), summing to 9.1 min."]}}